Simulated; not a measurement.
{"formula": "MgCu2Ag", "space_group": "Pmmn", "property": "Bader charges", "method": {"name": "r²SCAN, with Bader's analysis of the density", "program": "our DFT code", "known_error": "In our tests on over 100 crystals, our DFT code's and VASP's mean charges of an element differed by 0.01 e in the median, and by about 0.3 e at most, in perchlorates, where our DFT code's match a calculation with all the electrons."}, "notes": ["A Bader charge is not an oxidation state: in a salt it's usually smaller, and in an alloy it also counts how the atoms share the space.", "Our own script averages the atoms' charges, and gives any maximum of the density on a bond between two like atoms of a non-metal or metalloid to those atoms.", "Electrons between the atoms, as in an electride, count as an atom's unless the density has a maximum there."], "structure": {"origin_choice": 2, "cell": {"a": 4.442, "b": 5.485, "c": 4.755}, "sites": [["Mg", "2a", 0.25, 0.25, 0.1676], ["Cu", "4e", 0.25, 0.5002, 0.6566], ["Ag", "2b", 0.25, 0.75, 0.1777]], "relaxed_in": "r²SCAN", "starting_structure": "a calculated one from the Open Quantum Materials Database"}, "values": {"mean_charges_e": {"Mg": 1.59, "Cu": -0.42, "Ag": -0.75}, "mean_basin_volumes_Å3": {"Mg": 5.5, "Cu": 15.9, "Ag": 20.5}}, "ground_state": {"method": "r²SCAN", "program": "our DFT code", "energy_above_hull_meV_per_atom": 87, "magnetic_order": "none"}, "run_times": {"this_property": ["Our DFT code, r²SCAN single point with Bader charges (8 atoms, 784 k-points): 82 s on 4 vCPUs (Intel Xeon)."]}}